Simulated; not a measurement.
{"formula": "Pd3AuGa", "space_group": "P-1", "property": "plasma frequency and Fermi velocity", "method": {"name": "r²SCAN", "program": "The DFT code and BoltzTraP2 26.3.1", "known_error": "In our tests on 28 metals, its plasma frequencies missed the measured ones by 13% in the median and were mostly too high, most of all in the magnets Fe and FeSn, at 1.7 and 2.6 times the measured."}, "notes": ["BoltzTraP2 interpolated the bands from 1902 irreducible k-points. The sums over the Fermi surface are at 300 K, without spin–orbit coupling. The plasma frequency is Drude's, unscreened. All electrons are taken to have one mean free path λ, which isn't calculated. Correlations that make electrons heavier are left out."], "structure": {"cell": {"a": 4.793, "b": 4.814, "c": 7.308, "alpha": 78.23, "beta": 76.24, "gamma": 71.66}, "sites": [["Pd", "2i", 0.0288, 0.272, 0.3852], ["Pd", "2i", 0.1939, 0.1952, 0.9936], ["Pd", "2i", 0.4639, 0.2282, 0.6017], ["Au", "2i", 0.4148, 0.679, 0.8186], ["Ga", "2i", 0.103, 0.7824, 0.2499]], "relaxed_in": "r²SCAN", "starting_structure": "a calculated one from the Alexandria database"}, "values": {"plasma_frequency_eV": 5.29, "rms_fermi_velocity_1e5_m_per_s": 6.47, "resistivity_times_mean_free_path_1e-16_ohm_m2": 11.9, "lowest_plasma_frequency_eV": 4.97, "highest_plasma_frequency_eV": 5.6, "resistivity_times_mean_free_path_along_best_axis_1e-16_ohm_m2": 11.0, "resistivity_times_mean_free_path_along_worst_axis_1e-16_ohm_m2": 13.1}, "ground_state": {"method": "r²SCAN", "program": "dft", "energy_above_hull_meV_per_atom": 43, "magnetic_order": "none"}, "notes_on_the_results": {"notes": ["The plasma frequency is 5.60 eV at 10° from [110], 5.29 at 8° from the normal to the ab plane and 4.97 at 7° from [1−10], with a root mean square of 5.29. On their own k-mesh, these sums have 0.39 states per eV and atom at the Fermi level.", "The resistivity times λ is 11.0 × 10⁻¹⁶ Ω m² at 8° from [110], 11.8 at 13° from [1−1−1] and 13.1 at 27° from [1−10], with a harmonic mean of 11.9."]}, "run_times": {"this_property": ["r²SCAN single point with band energies, 6 runs (10 atoms, 320 k-points): from 16 s (bands at 252 k-points) to 29 s (bands at 951 k-points) on 16 vCPUs, summing to 2.4 min.", "BoltzTraP2, band interpolation and Boltzmann transport, 3 runs (10 atoms, 5 bands): from 8 s (252 irreducible k-points) to 19 s (1,902 irreducible k-points) on 4 vCPUs (AMD EPYC), summing to 35 s.", "Together these used 40 vCPU-minutes."]}}